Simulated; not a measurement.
{"formula": "BiB3O6", "space_group": "P2_1/c", "property": "Bader charges", "method": {"name": "r²SCAN, with Bader's analysis of the density", "program": "our DFT code", "known_error": "In our tests on over 100 crystals, our DFT code's and VASP's mean charges of an element differed by 0.01 e in the median, and by about 0.3 e at most, in perchlorates, where our DFT code's match a calculation with all the electrons."}, "notes": ["Sites are numbered by element in the order of the structure's list, and are given only where an element's atoms differ by 0.05 e or more.", "A Bader charge is not an oxidation state: in a salt it's usually smaller, and in an alloy it also counts how the atoms share the space.", "Our own script averages the atoms' charges, and gives any maximum of the density on a bond between two like atoms of a non-metal or metalloid to those atoms.", "The values leave out spin–orbit coupling.", "The remaining notes are on the crystal's structure and ground state.", "With spin–orbit coupling a gap in r²SCAN is usually too narrow, so it needn't be nearer the real one than the gap without."], "structure": {"cell": {"a": 4.425, "b": 6.735, "c": 14.001, "beta": 95.59}, "sites": [["Bi", "4e", 0.2206, 0.2017, 0.069], ["B", "4e", 0.1216, 0.081, 0.3599], ["B", "4e", 0.1726, 0.6899, 0.7476], ["B", "4e", 0.3436, 0.7409, 0.088], ["O", "4e", 0.0635, 0.1816, 0.2672], ["O", "4e", 0.158, 0.5632, 0.0936], ["O", "4e", 0.233, 0.6187, 0.8406], ["O", "4e", 0.2338, 0.6306, 0.506], ["O", "4e", 0.3413, 0.1891, 0.4273], ["O", "4e", 0.346, 0.6393, 0.6763]], "relaxed_in": "r²SCAN", "starting_structure": "a calculated one from the Materials Project"}, "values": {"mean_charges_e": {"Bi": 2.09, "B": 2.44, "O": -1.57}, "charges_of_unlike_sites_e": {"O1": -1.62, "O2": -1.59, "O3": -1.62, "O4": -1.41, "O5": -1.53, "O6": -1.62}, "mean_basin_volumes_Å3": {"Bi": 18.3, "B": 1.3, "O": 13.6}}, "ground_state": {"method": "r²SCAN", "program": "our DFT code", "energy_above_hull_meV_per_atom": 6, "magnetic_order": "none"}, "notes_on_the_results": {"notes": ["The remaining notes are on the crystal's structure and ground state.", "The crystal lies 6 meV per atom above another structure of this formula, one from the Materials Project in space group Pca2_1.", "Without spin–orbit coupling, a wide gap in r²SCAN of an oxide of Bi is typically within about 10% of the measured edge of absorption."]}, "run_times": {"this_property": ["Our DFT code, r²SCAN single point with Bader charges (40 atoms, 96 k-points): 32 s on 16 vCPUs (Intel Xeon)."]}}